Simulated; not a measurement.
{"formula": "Cs4CeY3S8", "space_group": "R-3m", "property": "effective masses", "method": {"name": "r²SCAN+rVV10 without spin–orbit coupling or phonons, as the bare bands' conductivity masses, averaged over each edge's carriers at 300 K", "program": "The DFT code and BoltzTraP2 26.3.1", "known_error": "We have no test on magnets or on bands as narrow as its holes', whose masses depend strongly on the functional, and whose real carriers often hop as small polarons."}, "notes": ["A carrier's mass is the harmonic mean over directions.", "The distance to the next band is the least at one k-point, among the states within 0.1 eV of the edge.", "A density-of-states mass is that of one band with both spins which would hold as many carriers.", "The moments are held in their order, which a real crystal may have lost at 300 K. Another order, even of nearly the same energy, can halve or double a heavy mass.", "Values are capped at 50 mₑ. A heavier mass is only rough, and the interpolation's noise can make it far too light.", "The calculated cell is nearly 4 copies of a smaller one. That folds the bands, so the next band can be the same one, brought from another wavevector.", "The remaining notes are on the crystal's structure and ground state.", "r²SCAN leaves the 4f electron of trivalent Ce at the Fermi level, which can make an insulator a metal. A partly filled 4f shell has several states in r²SCAN, and a calculation can end in one that is up to 0.1 eV per atom above the lowest.", "Beside the open 4f shell of trivalent Ce, Eu or Yb, the gap in r²SCAN+rVV10 usually opens at the 4f levels, and was 4 to 8 times too narrow in our tests on five oxides.", "r²SCAN+rVV10 can choose the wrong magnetic order, or give one to a crystal that really has none."], "caution": "Some of these results are doubtful; see the notes after them.", "structure": {"cell": {"a": 8.223, "c": 24.068}, "sites": [["Cs", "3a", 0, 0, 0], ["Cs", "9e", 0.5, 0, 0], ["Ce", "3b", 0, 0, 0.5], ["Y", "9d", 0.5, 0, 0.5], ["S", "6c", 0, 0, 0.2275], ["S", "18h", 0.1623, 0.8377, 0.1051]], "relaxed_in": "r²SCAN+rVV10", "starting_structure": "a calculated one from the Alexandria database"}, "values": {"electron_mass_mₑ": 0.56, "electron_masses_by_direction_mₑ": {"in the ab plane": 0.53, "along c": 0.62}, "electron_density_of_states_mass_mₑ": 0.74, "effective_density_of_conduction_states_at_300_K_per_cm3": 1.6e+19, "distance_to_the_next_conduction_band_of_its_spin_eV": 0.0, "distance_to_the_conduction_bottom_of_the_other_spin_eV": 0.04, "hole_mass_mₑ": "over 50", "hole_masses_by_direction_mₑ": {"in the ab plane": "over 50", "along c": "over 50"}, "hole_density_of_states_mass_mₑ": 15, "effective_density_of_valence_states_at_300_K_per_cm3": 1.5e+21, "distance_to_the_next_valence_band_of_its_spin_eV": 2.03, "distance_to_the_valence_top_of_the_other_spin_eV": 2.0}, "ground_state": {"method": "r²SCAN+rVV10", "program": "dft", "energy_above_hull_meV_per_atom": 7, "magnetic_order": "ferromagnetic", "kind_of_order_is_decided_in_this_method": false}, "notes_on_the_results": {"notes": ["Holes: 800 mₑ in the ab plane and 560 along c, with a harmonic mean of 700. Their density-of-states mass, that of one band with both spins which would hold as many carriers as all their valleys do, is 15.3 mₑ. At the edge's own wavevector, the next band of its spin lies 2.03 eV lower. Among the states within 0.1 eV of the edge, that vertical distance is no smaller. The other spin's edge lies about 2.00 eV lower.", "The gap of these bands, 0.50 eV, is well under HSE06's, 2.67, so their edges may be other states than the real ones, or have other shapes.", "The conduction band may be cerium's 4f, which r²SCAN misplaces.", "The remaining notes are on the crystal's structure and ground state.", "The magnetic order is undecided, since the lowest states are too close to rank with confidence. The spins lie 8.2 Å or more apart and hardly couple, so they would be paramagnetic at all but the lowest temperatures."]}, "run_times": {"this_property": ["r²SCAN+rVV10 single point with band energies, 6 runs (16 atoms, 108 k-points, spin-polarised): from 51 s (bands at 19 k-points) to 3.2 min (bands at 320 k-points) on 16 vCPUs (Intel Xeon), summing to 9.7 min.", "BoltzTraP2, band interpolation and Boltzmann transport (16 atoms, 7 bands, 226 irreducible k-points): 9 s on 4 vCPUs (Intel Xeon).", "Together these used 2.6 vCPU-hours."]}}